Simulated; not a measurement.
{"material": "amorphous SiO₂/largely crystalline HfO₂ with an oxide layer of 50% Gd and 50% Ta", "family": "dipole layers between amorphous silica and largely crystalline hafnia", "design": {"dopant": "Gd", "codopant": "Ta", "share": 50}, "added_cations_1e14_per_cm2": {"Gd": 3.63, "Ta": 3.63}, "method": "Learned potentials made this structure. NEP89 quenched the two films, and PET-MAD relaxed them, and then, with every mass set to 25 u, melted the middle of the stack at 5000 K, held it at 3200 K for 4.5 ps, cooled it to 1400 K in 9 ps and then to 100 K, and relaxed it. r²SCAN in VASP at 420 eV (PAW, Γ point, dipole correction) then relaxed it for up to 12 steps, towards 0.12 eV/Å. Atoms tagged 0 stayed where the potentials put them, and those tagged 2 moved as one body. A threshold shift is the vacuum step of a blank, which is the same stack with a layer of HfO₂, less this stack's. The learned potential is poor for open 4f shells, so it melted Y in place of Gd, and only the DFT relaxation tells the two apart. There Gd is trivalent, with its 4f electrons held in the core, so their levels are left out of the gap. Our DFT code has no PAW file of Eu, Gd or Yb with 4f in the core, so VASP calculated these cells. The undoped ones are our DFT code's.", "check_against_measurements": "This method missed its check: for six elements, differences between mean shifts were 0.32 V off, where 0.25 was allowed and predicting no change gives 0.44. That supports a large change's direction, and not its size. The other quantities are unchecked. Measured with Gd alone, in other stacks: about −0.35 V from a cap of unknown dose, though +0.11 V without the gate's silicon overlayer (Caraveo-Frescas et al., Applied Physics Letters, 2012).", "limits": "There is no silicon channel, gate metal or fixed charge, and the layer was put at the interface by hand. The potentials have no explicit long-range electrostatics. PET-MAD's energies favour large dipoles more than r²SCAN's do, so it probably exaggerates differences between layers. The slab's free faces can set its gap. The melt's height is fixed by an assumed volume for each oxide, which the added thickness mostly repeats.", "note": "This is one small glass. Its step scatters from glass to glass by 0.6 to 1.2 V, depending on the layer, so only the mean of many is a prediction. A state's shares are of its weight inside VASP's PAW spheres, and another division would give other shares.", "zero_of_the_shifts": "The blank only adds HfO₂ to HfO₂, which should shift nothing, yet its vacuum step lies 0.26 ± 0.05 V from that of the stack with no layer, for an unknown cause. So the zero of these shifts is unsure by about that much, and those from the blank were mostly more negative than the measured ones. This layer's mean shift is negative from the blank and positive from the stack with no layer, so the calculation doesn't show which way it moves a threshold.", "threshold_shift_of_all_cells_V": {"mean": -0.164, "standard_error": 0.07, "cells": 128, "mean_from_the_stack_with_no_layer": 0.1}, "r2SCAN": {"vacuum_step_hafnia_less_silica_eV": -0.811, "slab_gap_eV": 3.862, "highest_filled_state_shares": {"O": 0.92, "Si": 0.0, "Hf": 0.08, "Ta": 0.0, "Gd": 0.0}, "lowest_empty_state_shares": {"O": 0.16, "Si": 0.01, "Hf": 0.09, "Ta": 0.72, "Gd": 0.01}, "threshold_shift_V": -0.829, "largest_force_left_eV_per_angstrom": 0.267, "dopants": {"Gd": {"effective_coordination_number": 5.18, "oxygen_bond_angstrom": 2.274, "share_of_its_oxygens_on_Si": 0.32, "share_of_its_oxygens_on_Hf": 0.58}, "Ta": {"effective_coordination_number": 4.95, "oxygen_bond_angstrom": 1.933, "share_of_its_oxygens_on_Si": 0.22, "share_of_its_oxygens_on_Hf": 0.61}}, "Si_O_Si_bridges": 42, "oxygens_on_one_Si": 11, "O_O_bonds": 0}, "HSE06_on_that_structure": {"slab_gap_eV": 4.873}, "structure_from_the_learned_potentials": {"cell_angstrom": [10.5, 10.5, 30.0], "elements": "O O Si O Si O Si O O O O Si O Si O O Si O O O O O O Si O O O O Si O O O Si Si Si O O Si O O Si O Si O O Si Si O O Si O Si Si O Si Si O O O O O O O O O O O Si O O Si Si O O Hf Hf O O O Hf Hf O O O O Hf Hf O Hf O Hf Hf O O O O O O O Hf Hf O O O O O O O O O Hf Hf O O O Hf Hf O O Hf O Hf O O O O Hf O Hf Hf O Hf Hf O O O O O Hf O Hf O O O O O Ta O O O Gd O O Gd Ta Ta O O O O Gd Gd O O O Ta O O", "tags": "000011001110110101010000001100001000010110110011101011110100011001001010111221221112122122212111212211112111122112121222212221112221122212121221111111111111111111111111", "positions_angstrom": [[2.664, 7.051, 7.678], [5.564, 3.476, 8.15], [6.219, 0.589, 7.18], [2.446, 10.055, 9.09], [4.546, 4.019, 12.001], [6.25, 10.202, 10.452], [6.163, 3.412, 6.649], [1.375, 8.033, 5.646], [8.49, 1.312, 10.578], [6.762, 6.824, 10.316], [10.141, 7.254, 12.432], [8.824, 4.387, 7.467], [5.099, 5.527, 11.811], [5.408, 0.085, 15.583], [7.292, 1.156, 8.292], [1.03, 5.574, 10.934], [5.41, 6.345, 6.156], [4.117, 7.146, 10.002], [6.736, 7.254, 5.846], [0.027, 10.295, 10.163], [0.376, 8.959, 7.897], [8.032, 5.595, 8.147], [9.531, 3.603, 8.708], [0.558, 3.048, 8.73], [3.46, 4.846, 8.728], [6.916, 9.828, 6.445], [5.253, 3.414, 13.299], [5.034, 6.572, 14.465], [0.179, 8.973, 6.299], [4.008, 6.889, 5.462], [3.392, 2.081, 8.75], [5.607, 4.732, 5.832], [1.417, 4.108, 11.502], [7.649, 8.38, 6.637], [3.836, 6.4, 8.605], [9.908, 4.815, 6.327], [5.872, 1.86, 6.183], [9.663, 0.47, 11.316], [5.21, 6.528, 7.754], [1.156, 8.037, 10.284], [10.085, 2.592, 13.292], [7.77, 8.082, 8.248], [5.323, 6.923, 11.08], [9.337, 6.84, 10.009], [9.162, 8.438, 6.0], [3.307, 0.58, 8.127], [7.931, 6.81, 9.213], [8.957, 9.827, 12.272], [0.47, 3.838, 12.778], [0.934, 4.253, 6.221], [2.908, 4.066, 12.075], [4.21, 3.451, 9.014], [7.22, 0.685, 9.832], [1.92, 9.359, 18.06], [1.024, 9.338, 9.326], [5.633, 7.908, 13.834], [0.987, 2.714, 5.6], [4.778, 3.303, 10.539], [1.383, 4.032, 7.751], [1.86, 5.415, 5.588], [4.829, 0.07, 7.876], [1.139, 3.087, 10.24], [0.023, 1.377, 12.288], [2.594, 0.757, 6.672], [7.766, 3.491, 6.668], [8.543, 2.902, 13.334], [0.278, 0.039, 5.792], [2.464, 6.873, 6.058], [5.295, 8.046, 12.254], [0.528, 1.597, 7.981], [0.173, 6.913, 10.894], [1.073, 1.298, 6.451], [9.352, 7.008, 17.052], [4.838, 5.148, 19.064], [8.801, 5.278, 20.334], [2.456, 8.71, 24.118], [0.986, 8.714, 22.724], [9.926, 8.846, 14.953], [8.957, 8.722, 22.517], [2.458, 1.709, 24.117], [8.692, 8.586, 20.376], [9.98, 8.971, 18.846], [4.547, 8.714, 18.985], [1.311, 10.462, 24.538], [2.064, 1.818, 18.916], [2.457, 5.207, 24.115], [10.374, 3.46, 23.002], [4.883, 3.315, 20.839], [7.711, 5.212, 24.102], [3.755, 6.959, 24.487], [5.12, 6.961, 23.012], [3.511, 1.693, 20.463], [3.754, 10.46, 24.493], [7.622, 3.539, 20.486], [9.975, 6.926, 20.871], [1.762, 7.525, 16.312], [8.957, 1.711, 22.52], [10.034, 1.886, 18.86], [0.989, 5.209, 22.719], [5.118, 10.461, 23.014], [3.364, 5.278, 20.417], [7.161, 8.642, 18.917], [4.87, 0.056, 20.836], [2.267, 3.48, 20.744], [3.703, 8.715, 22.532], [5.562, 3.484, 16.925], [7.5, 6.829, 20.552], [4.654, 1.77, 18.778], [5.706, 10.058, 17.096], [6.232, 8.712, 22.718], [5.121, 3.46, 23.011], [0.764, 0.102, 19.182], [10.186, 3.533, 20.841], [6.235, 1.709, 22.725], [2.123, 4.834, 18.691], [10.376, 6.961, 23.0], [3.289, 8.636, 20.519], [9.008, 6.964, 24.47], [6.564, 10.459, 24.536], [7.71, 8.712, 24.103], [8.96, 5.213, 22.517], [5.967, 6.971, 19.165], [1.31, 3.461, 24.538], [9.006, 10.464, 24.48], [3.707, 1.708, 22.531], [10.111, 0.085, 20.869], [0.165, 8.592, 16.925], [1.125, 3.085, 17.094], [7.712, 1.71, 24.108], [10.372, 10.464, 23.005], [3.755, 3.456, 24.487], [6.101, 10.401, 19.127], [8.596, 1.684, 20.405], [6.235, 5.212, 22.717], [6.565, 3.464, 24.533], [1.313, 6.958, 24.533], [4.818, 6.987, 20.89], [9.005, 3.462, 24.473], [5.166, 5.404, 16.074], [3.706, 5.207, 22.531], [6.09, 3.43, 19.056], [0.988, 1.712, 22.722], [6.566, 6.963, 24.531], [7.611, 10.406, 20.614], [7.377, 5.262, 18.504], [5.087, 6.977, 17.212], [10.135, 2.057, 16.571], [7.189, 1.639, 18.876], [8.522, 2.97, 16.625], [3.348, 4.542, 15.956], [3.688, 8.727, 16.914], [2.279, 10.4, 20.56], [3.888, 0.682, 15.808], [6.918, 3.002, 14.649], [8.724, 5.237, 16.855], [0.92, 3.453, 19.297], [0.068, 2.036, 14.762], [5.073, 9.144, 14.764], [7.231, 5.202, 15.666], [6.539, 0.941, 14.916], [1.501, 5.381, 16.593], [3.531, 2.485, 16.946], [10.455, 0.223, 16.935], [10.115, 4.868, 15.697], [9.954, 4.73, 18.574], [9.05, 8.405, 13.439], [2.315, 6.973, 20.333], [7.308, 7.92, 13.884]]}, "structure_after_r2SCAN": {"cell_angstrom": [10.5, 10.5, 30.0], "elements": "O O Si O Si O Si O O O O Si O Si O O Si O O O O O O Si O O O O Si O O O Si Si Si O O Si O O Si O Si O O Si Si O O Si O Si Si O Si Si O O O O O O O O O O O Si O O Si Si O O Hf Hf O O O Hf Hf O O O O Hf Hf O Hf O Hf Hf O O O O O O O Hf Hf O O O O O O O O O Hf Hf O O O Hf Hf O O Hf O Hf O O O O Hf O Hf Hf O Hf Hf O O O O O Hf O Hf O O O O O Ta O O O Gd O O Gd Ta Ta O O O O Gd Gd O O O Ta O O", "tags": "000011001110110101010000001100001000010110110011101011110100011001001010111221221112122122212111212211112111122112121222212221112221122212121221111111111111111111111111", "positions_angstrom": [[2.664, 7.051, 7.678], [5.564, 3.476, 8.15], [6.219, 0.589, 7.18], [2.446, 10.055, 9.09], [4.509, 4.021, 11.986], [6.128, 10.342, 10.482], [6.163, 3.412, 6.649], [1.375, 8.033, 5.646], [8.458, 1.327, 10.583], [6.742, 6.812, 10.284], [10.145, 7.228, 12.425], [8.824, 4.387, 7.467], [5.122, 5.499, 11.773], [5.426, 0.033, 15.468], [7.292, 1.156, 8.292], [0.986, 5.562, 10.861], [5.41, 6.345, 6.156], [4.092, 7.148, 9.999], [6.736, 7.254, 5.846], [-0.002, 10.317, 10.122], [0.376, 8.959, 7.897], [8.032, 5.595, 8.147], [9.531, 3.603, 8.708], [0.558, 3.048, 8.73], [3.46, 4.846, 8.728], [6.916, 9.828, 6.445], [5.128, 3.414, 13.325], [4.962, 6.513, 14.39], [0.179, 8.973, 6.299], [4.008, 6.889, 5.462], [3.392, 2.081, 8.75], [5.607, 4.732, 5.832], [1.387, 4.12, 11.472], [7.649, 8.38, 6.637], [3.836, 6.4, 8.605], [9.908, 4.815, 6.327], [5.872, 1.86, 6.183], [9.641, 0.476, 11.289], [5.21, 6.528, 7.754], [1.141, 8.06, 10.3], [10.047, 2.596, 13.24], [7.77, 8.082, 8.248], [5.311, 6.905, 11.053], [9.322, 6.865, 10.004], [9.162, 8.438, 6.0], [3.307, 0.58, 8.127], [7.928, 6.809, 9.206], [8.945, 9.804, 12.211], [0.456, 3.842, 12.757], [0.934, 4.253, 6.221], [2.881, 4.131, 12.022], [4.21, 3.451, 9.014], [7.162, 0.754, 9.851], [1.844, 9.334, 17.976], [1.017, 9.351, 9.326], [5.622, 7.829, 13.777], [0.987, 2.714, 5.6], [4.762, 3.285, 10.54], [1.383, 4.032, 7.751], [1.86, 5.415, 5.588], [4.829, 0.07, 7.876], [1.137, 3.07, 10.234], [0.016, 1.382, 12.244], [2.594, 0.757, 6.672], [7.766, 3.491, 6.668], [8.505, 2.91, 13.216], [0.278, 0.039, 5.792], [2.464, 6.873, 6.058], [5.267, 8.034, 12.208], [0.528, 1.597, 7.981], [0.16, 6.92, 10.884], [1.073, 1.298, 6.451], [9.421, 6.902, 16.904], [4.741, 5.106, 18.916], [8.697, 5.239, 20.216], [2.338, 8.677, 23.968], [0.868, 8.68, 22.575], [9.883, 8.847, 14.905], [8.838, 8.688, 22.367], [2.34, 1.675, 23.968], [8.596, 8.539, 20.241], [9.883, 8.945, 18.721], [4.484, 8.695, 18.852], [1.192, 10.428, 24.389], [1.962, 1.764, 18.826], [2.339, 5.173, 23.966], [10.256, 3.426, 22.852], [4.791, 3.275, 20.701], [7.593, 5.179, 23.952], [3.637, 6.926, 24.338], [5.002, 6.928, 22.862], [3.413, 1.647, 20.334], [3.636, 10.426, 24.343], [7.528, 3.506, 20.347], [9.867, 6.884, 20.722], [1.713, 7.536, 16.19], [8.839, 1.678, 22.37], [9.929, 1.848, 18.743], [0.871, 5.176, 22.569], [5.0, 10.427, 22.865], [3.266, 5.259, 20.273], [7.078, 8.59, 18.802], [4.765, 0.013, 20.705], [2.196, 3.451, 20.617], [3.585, 8.681, 22.382], [5.47, 3.432, 16.817], [7.401, 6.782, 20.42], [4.555, 1.73, 18.655], [5.728, 10.064, 16.993], [6.114, 8.679, 22.569], [5.003, 3.427, 22.862], [0.673, 0.07, 19.081], [10.086, 3.489, 20.719], [6.116, 1.676, 22.576], [2.013, 4.836, 18.585], [10.258, 6.928, 22.851], [3.207, 8.615, 20.375], [8.889, 6.931, 24.32], [6.446, 10.426, 24.387], [7.591, 8.679, 23.954], [8.842, 5.18, 22.367], [5.876, 6.937, 19.042], [1.192, 3.428, 24.389], [8.888, 10.43, 24.33], [3.588, 1.674, 22.382], [10.002, 0.058, 20.735], [0.122, 8.58, 16.839], [1.043, 3.053, 17.027], [7.594, 1.676, 23.958], [10.254, 10.43, 22.855], [3.636, 3.423, 24.338], [6.024, 10.351, 19.017], [8.492, 1.647, 20.279], [6.116, 5.179, 22.568], [6.447, 3.431, 24.383], [1.195, 6.925, 24.383], [4.716, 6.953, 20.746], [8.887, 3.429, 24.323], [5.079, 5.347, 16.001], [3.588, 5.174, 22.382], [5.988, 3.376, 18.946], [0.87, 1.679, 22.573], [6.448, 6.93, 24.382], [7.519, 10.358, 20.479], [7.286, 5.233, 18.38], [5.045, 6.948, 17.094], [10.027, 2.039, 16.513], [7.079, 1.601, 18.787], [8.374, 2.907, 16.573], [3.258, 4.53, 15.852], [3.63, 8.71, 16.763], [2.181, 10.362, 20.448], [3.897, 0.621, 15.656], [6.876, 2.96, 14.568], [8.639, 5.171, 16.769], [0.839, 3.418, 19.184], [-0.011, 1.996, 14.699], [5.095, 9.074, 14.696], [7.139, 5.18, 15.588], [6.56, 0.851, 14.756], [1.388, 5.392, 16.465], [3.417, 2.421, 16.798], [10.412, 0.202, 16.838], [9.999, 4.659, 15.6], [9.834, 4.666, 18.472], [9.02, 8.381, 13.396], [2.236, 6.957, 20.191], [7.289, 7.803, 13.799]]}, "run_times": ["melt and quench of 2 cells with the learned potential PET-MAD, 64 runs (168 atoms): 2,312 to 5,656 s each on 4 vCPUs (AMD EPYC, Intel Xeon).", "r²SCAN relaxation in VASP, 128 runs (168 atoms): 1,260 to 5,704 s each on 16 vCPUs (AMD EPYC, Intel Xeon).", "HSE06 single point in VASP, 4 runs (168 atoms): 2,047 to 4,325 s each on 16 vCPUs (AMD EPYC)."]}